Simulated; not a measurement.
{"property": "XPS core-level shifts at a defect", "host": "zinc-blende InP", "formula": "InP", "space_group": "F-43m", "defect": "S on a site of P next to an interstitial H", "symbol": "S_P–H_i(0)", "charge": 0, "series": ["Core-level shifts of S in zinc-blende InP", "Core-level shifts of the host's atoms around a guest on a site of P next to an interstitial H in zinc-blende InP"], "method": "Every value is calculated by DFT, and not measured, in the plane-wave PAW program VASP 6.6.1. The cell has 216 sites, on a lattice from r²SCAN in our DFT code, with one mean-value k-point, a cutoff of 320 eV and the PAW files H, In, P_GW and S_GW. The In that gets a hole has In_d instead, whose d shell is in the valence, both with the hole and without, but not in the relaxation or the table of atoms. The start is the lowest state of this charge in an earlier search of many sites, shapes and spins, in r²SCAN and HSE06. Its relaxation is in the meta-GGA r²SCAN, as a closed shell. That state's bonds, charges and core levels are used to choose at most three atoms, within 5.5 Å of the defect. On that structure, r²SCAN, the screened hybrid HSE06 and the GGA PBEsol give each one's binding energy as the difference of two total energies (ΔSCF), without and with a whole core hole. Its electron leaves the cell, the valence electrons relax, and the atoms and the other core electrons are held. The hole has no spin, and there is no spin–orbit coupling. Such an energy holds a constant of the PAW file, so only its shift is given, from a reference in the same supercell. Our own code aligns each cell with the perfect one by its far atoms' core levels, and takes out the potential of a charged defect's images, as Kumagai and Oba's point charges (Phys. Rev. B 89, 195205) in the crystal's calculated static permittivity. Bader charges are from critic2, with the smooth valence density summed in the whole density's basins, so they can differ from all-electron ones. The warm-ups start from neutral atoms' density, which in a charged cell draws a harmless warning from VASP's mixer (BRMIX).", "definitions": "A positive shift is to a higher binding energy. It's that between two peaks of one sample, with one Fermi level, in the limit of few defects. A defect that moves the Fermi level also moves all the peaks together, which isn't counted. A charged defect's own potential is counted, with no screening by free carriers or by a nearby defect of the other sign. The initial-state part is from the Kohn–Sham core level in the ground state, and the screening part is the rest, which is negative where the electrons screen the hole better than at the reference. The final state is the one that an SCF with a closed shell reached, and there are no satellites, widths or intensities. Few atoms lie beside a dilute defect, so a shift doesn't show that its peak could be seen. A small v is a vacancy.", "lab_check": "This method missed its lab check, whose mark was a mean miss of 25%. On 36 shifts of a host's atom with one or two known bonds changed, r²SCAN's mean miss was 0.63 eV, or 56% of the measured shifts' mean size (59% in HSE06 and 52% in PBEsol). Of the 34 that were measured at 0.3 eV or more, it gave 33 the right sign and 1 almost no shift, but it gave the smaller shift of Si–H in silicon the wrong sign. All are lines of O, C, Si, Ge or As, so no metal's line was checked, and none was measured at a lone defect in a bulk crystal. They are of the same bond at a surface, at an interface or in a film, where its strain, screening and charge differ. Our shift was too large in 13 of the 14 where our defect was charged (mostly O–H), and too small in 15 of the 22 where it was neutral. On 6 shifts between two forms of a guest, mostly in heavily doped or implanted samples, r²SCAN's mean miss was 2.55 eV (89%), with every sign right. Most of that miss is from two shifts in SiO₂ between forms of opposite charge, which it made about 2.5 times too large.", "known_error": "In our tests in r²SCAN, a cell about twice as large moved 35 shifts at 16 charged defects by a mean 0.02 eV (1.5% of their mean size) and at most 0.08, and 12 shifts at 6 neutral ones by a mean 0.04 eV (6%) and at most 0.15, at a deep defect in silicon. A cutoff of 600 eV with harder PAW files for the light elements moved 20 shifts by a mean 0.01 eV (0.7%). Like atoms' core levels in the perfect cells differ by up to 0.04 eV, and mostly by under 0.01, so a shift of under 0.1 eV means little. Searching 61 defects again, with three times the random moves, found a lower state at 7 of their 183 stable charges (4%).", "notes": ["H has no core level.", "With one k-point, atoms that should be alike beside a deep defect in silicon can differ in their places and shifts, and the most shifted of them is the one given. This host's narrow gap probably gives it the same error.", "In our tests on a few gas molecules, the frozen core of this PAW file for S made S 2p shifts about 6% larger than all-electron ΔSCF's in PySCF.", "In our tests on a few gas molecules, the frozen core of this PAW file for P made P 2p shifts about 8% larger than all-electron ΔSCF's in PySCF."], "lines": [{"line": "S 2p", "atom": "S2", "which": "the defect's own S", "neighbours_in_r²SCAN": "4 In at 2.58 to 3.20 Å", "Bader_charge_in_r²SCAN_e": -0.87, "against": "the line of S_P(+1) in the same crystal", "shift_eV": {"r²SCAN": -0.58, "HSE06": -0.6, "PBEsol": -0.56}, "agreement_between_methods": "The three methods agree on the sign. They span 0.04 eV, or 7% of their mean size.", "parts_in_r²SCAN_eV": {"initial_state": -0.6, "screening": 0.02}, "alignment_and_images_included_in_r²SCAN_eV": -0.17, "reference_sites_in_r²SCAN": [{"neighbours": "4 In at 2.65 Å", "Bader_charge_e": -0.88}]}, {"line": "In 3d", "atom": "In9", "which": "the In whose bonds the defect changes most, or one of several such, which is on or near a site of its own, 2.6 Å from the nearest part of the defect", "neighbours_in_r²SCAN": "3 P at 2.55 Å and 1 S at 2.58 Å", "Bader_charge_in_r²SCAN_e": 0.89, "against": "the line of In in the perfect crystal", "shift_eV": {"r²SCAN": 0.3, "HSE06": 0.31, "PBEsol": 0.26}, "agreement_between_methods": "The three methods agree on the sign. They span 0.05 eV, or 17% of their mean size.", "parts_in_r²SCAN_eV": {"initial_state": 0.25, "screening": 0.05}, "alignment_and_images_included_in_r²SCAN_eV": 0.0, "reference_sites_in_r²SCAN": [{"neighbours": "4 P at 2.56 Å", "Bader_charge_e": 0.82}]}, {"line": "P 2p", "atom": "P14", "which": "of the P at and around the defect, the one with the largest initial-state shift, which is on or near a site of its own, 3.1 Å from the nearest part of the defect", "neighbours_in_r²SCAN": "4 In at 2.53 to 2.57 Å", "Bader_charge_in_r²SCAN_e": -0.81, "against": "the line of P in the perfect crystal", "shift_eV": {"r²SCAN": -0.14, "HSE06": -0.14, "PBEsol": -0.13}, "agreement_between_methods": "The three methods agree on the sign. They span 0.01 eV, or 7% of their mean size.", "parts_in_r²SCAN_eV": {"initial_state": -0.14, "screening": 0.0}, "alignment_and_images_included_in_r²SCAN_eV": 0.0, "reference_sites_in_r²SCAN": [{"neighbours": "4 In at 2.56 Å", "Bader_charge_e": -0.82}]}], "structure_in_r²SCAN": {"shape": "One H lies between the sites, with 1 In at 1.91 Å. One S lies on a 4-fold site of P, with 4 In at 2.58 to 3.20 Å. Those two atoms are 5.11 Å apart.", "largest_force_eV_per_Å": 0.03, "triplet_above_the_closed_shell_at_this_structure_and_k_point_eV": 1.7, "references": {"S_P(+1)": "One S lies on a 4-fold site of P, with 4 In at 2.65 Å."}, "primitive_cell_Å": ["2.9534 -2.9534 0.0000", "-2.9534 0.0000 -2.9533", "2.9534 2.9534 0.0000"], "supercell_matrix": [[-3, -6, -3], [-3, 0, 3], [-3, 0, -3]], "nearest_image_Å": 17.7}, "run_times": ["r²SCAN relaxation in VASP, with core levels and a triplet's single point, 2 runs (216 to 217 atoms): 1,557 to 1,565 s each on 16 vCPUs (AMD EPYC).", "r²SCAN relaxation of the perfect cell in VASP, with core levels (216 atoms): 286 s on 16 vCPUs (Intel Xeon).", "r²SCAN single point in VASP, and its Bader charges in critic2, 3 runs (216 to 217 atoms): 403 to 489 s each on 16 vCPUs (AMD EPYC, Intel Xeon).", "r²SCAN single points without a core hole and with each, in VASP, from a semilocal warm-up, 5 runs (216 to 217 atoms): 763 to 1,466 s each on 16 vCPUs (AMD EPYC, Intel Xeon).", "HSE06 single point without a core hole, in VASP, from a semilocal warm-up, 5 runs (216 to 217 atoms): 2,094 to 2,736 s each on 16 vCPUs (AMD EPYC).", "HSE06 single point with a core hole, in VASP, from a semilocal warm-up, 6 runs (216 to 217 atoms): 2,016 to 2,738 s each on 16 vCPUs (AMD EPYC, Intel Xeon).", "PBEsol single points without a core hole and with each, in VASP, from a semilocal warm-up, 5 runs (216 to 217 atoms): 291 to 876 s each on 16 vCPUs (AMD EPYC, Intel Xeon).", "PBEsol single point without a core hole, in VASP, from a semilocal warm-up (216 atoms): 126 s on 16 vCPUs (Intel Xeon)."]}